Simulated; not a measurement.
{"film": "amorphous In–Ga–Zn oxide (In:Ga:Zn = 3:1:2)", "defect": "an oxygen vacancy", "method": "Plane-wave PAW DFT in VASP 6.6.1, with the potentials In_d, Ga_d_GW, Zn, O and H, at 450 eV, in a periodic amorphous cell of about 72 metal atoms, made self-consistent at the one k-point (¼, ¼, ¼). Each run begins with a rough one in PBEsol, which in a charged cell gives a BRMIX warning, as it starts from neutral atoms. Every run is a single point at a structure that r²SCAN relaxed in our DFT code, in a cell that a learned potential had quenched. A defect's structure is a minimum from a search about one site. It needn't be the lowest there, nor its charge the stable one. The cell has one defect for about 100 O, and a uniform background cancels any charge. Its O are matched to the perfect film's by the least movement, which also names any vacant site, and a distance from the defect is from the nearest of that site and its H. r²SCAN and LAK are meta-GGAs, and HSE06 is a screened hybrid. A shift is a core electron's binding energy, as XPS sees it, less its element's mean in the perfect cell. An initial-state shift has no hole, and is that of the depth of r²SCAN's 1s level, for the metals too. A shift with the hole comes from the cost in total energy of taking an electron from one atom's O 1s, In 3d, Ga 2p or Zn 2p shell and out of the cell, while the valence electrons relax, without spin, and the atoms and the other core electrons are held. That cost less the 1s level's depth is set against its mean over eight O, or two atoms of that metal, drawn at random from the perfect cell, and the difference is added to the initial-state shift. A defect's cell is aligned with the perfect one on the levels of the half of the atoms that lie furthest from the defect. The atoms described are any hydroxyl's O, the nearest metal to any H on metal and, where electrons are trapped, the nearby metal or pair of metals whose spheres gain most s electrons in r²SCAN. Beside an H, those must also match the metals that hold the electrons in our DFT code. If that leaves no O or no metal, the most changed one is added, which is that within 4 Å whose 1s level the defect moves most, up or down. In, Ga and Zn count as bonded to O within 2.65, 2.35 and 2.5 Å, and to H within 2.45, 2.2 and 2.25, and H to O within 1.3.", "film's_making": "The film is modelled by 7 cubic, periodic and stoichiometric cells of 168 atoms, with no surface and no hydrogen of their own. A learned potential cooled each from a melt, at 10 K/ps from 1,900 to 700 K, at no pressure. 1 more of this film's cells was dropped for beginning to crystallise. r²SCAN relaxed the cells to zero pressure, though a cube keeps a shear stress of about 1 GPa, and aged them: it put a vacancy (neutral, and +2) or a proton at each O, or a hydride beside each metal atom, relaxed, undid that and relaxed again, and kept any form that was over 0.04 eV lower with no O–O or metal–metal bond. A wider search can still find lower ones. A sputtered or ALD film isn't made so, and its structure may differ.", "known_errors": "An initial-state shift can have the wrong sign beside a defect: in our first 450 or so defects, r²SCAN's hole added 0.4 to 1.0 eV at a hydroxyl, and took 0.3 to 1.0 eV from a metal with trapped electrons, 0.2 ± 0.1 from a hydride's metal and 0.1 ± 0.2 from an O beside a vacancy. Beside a charged defect that was alone, with no free carriers, the shifts would be roughly 0.2 eV higher for each positive charge and lower for each negative one, which can be 100% of them, and that isn't added. The few drawn atoms leave the zero of the shifts with a hole unsure by about 0.04 eV, or 8% of a shift of 0.5 eV. In five defects' cells, a cutoff of 600 eV or four k-points moved r²SCAN's shifts by at most 0.01 eV, or 2% of their mean size. Between gases, such shifts were within about 5% of those of PySCF with all electrons, though each metal had only two or three gases. No larger cell was tried, and no second code has repeated a film.", "lab_check": "Against hydroxyls' measured O 1s shifts in eight crystalline hydroxides and oxyhydroxides, r²SCAN's were 14% (0.16 eV) off on average, mostly too small, which passes our bar of 25%. LAK's and HSE06's were 12% off. In amorphous InGaZnO₄, ZnGa₂O₄ and ZnAl₂O₄, seven separations of O 1s from a metal's line, less the same in that metal's own oxide, were 92% (0.23 eV) off in r²SCAN, which misses that bar, though the sources themselves scatter by 0.1 to 0.3 eV. The shifts of metal–metal bonds in GaSe and InSe had the right sign and were 33% too small, but are too few for a test. No shift at a vacancy or a hydride was checked.", "series": "XPS shifts: oxygen vacancies in amorphous In–Ga–Zn oxide (In:Ga:Zn = 3:1:2)", "cell": {"name": "cell 3, site 82", "atoms_with_no_defect": "In36 Ga12 Zn24 O96", "side_Å": 13.04, "film's_density_g/cm³": 6.19}, "charge": "+2", "metals_about_the_vacant_site_in_the_perfect_film": "In3", "atoms_within_4_Å_of_the_defect_or_described_below,_by_their_numbers_in_this_cell,_xyz_in_Å": "the vacant site: 0.00 0.00 0.00; O 102: -1.54 0.16 0.90; In 35: 0.07 1.40 1.58; In 15: -1.88 0.28 -1.10; O 124: 2.17 -1.17 -0.67; O 96: 1.22 -0.21 2.24; O 80: -0.35 1.24 -2.24; In 18: 1.33 -0.09 -2.22; In 26: 1.55 -1.95 1.12; O 72: 1.67 2.45 0.56; O 92: -2.14 -2.01 -1.23; O 93: -0.08 -1.39 -3.17; O 99: -0.10 -3.14 1.54; O 94: -1.01 3.24 0.99; Zn 61: -3.08 -0.91 1.52; O 75: 2.60 1.51 -2.20; In 11: -1.63 -3.41 0.18; O 148: -2.95 2.18 -1.18; Ga 40: 3.00 2.48 -0.67", "atoms": [{"line": "O 1s of atom 80", "is": "the most changed O within 4 Å", "neighbours_(and_how_many_O_each_metal_has)": "Ga at 1.91 Å (4 O), In at 2.14 Å (5 O), In at 2.14 Å (5 O)", "from_the_defect_Å": 2.58, "in_the_perfect_film": "Ga at 1.85 Å (4 O), In at 2.19 Å (6 O), In at 2.28 Å (6 O), In at 2.36 Å (6 O)", "moved_from_there_Å": 0.28, "initial-state_shift_in_r²SCAN_eV": 0.79, "of_which_the_change_from_the_perfect_film_eV": 0.61, "shift_with_the_hole_eV": {"r²SCAN": 0.69, "LAK": 0.74, "HSE06": 0.74}}, {"line": "In 3d of atom 18", "is": "the most changed metal within 4 Å", "neighbours": "O at 2.05, 2.06, 2.14, 2.14 and 2.20 Å; nearest metal In at 3.23 Å", "from_the_defect_Å": 2.59, "in_the_perfect_film": "O at 2.08, 2.08, 2.17, 2.19, 2.20 and 2.53 Å; nearest metal In at 3.22 Å", "moved_from_there_Å": 0.39, "initial-state_shift_in_r²SCAN_eV": 0.45, "of_which_the_change_from_the_perfect_film_eV": 0.4, "shift_with_the_hole_eV": {"r²SCAN": 0.46, "LAK": 0.46, "HSE06": 0.51}}], "other_atoms_within_4_Å": {"columns": "the atom (and its neighbours), its distance from the defect in Å, its initial-state shift in r²SCAN, and the change in that from the perfect film, in eV", "rows": ["O 102 (In2Zn, was In3Zn) 1.79 0.40 0.14", "In 35 (5 O) 2.12 0.26 0.07", "In 15 (5 O, was 6 O) 2.20 0.55 0.30", "O 124 (In3) 2.55 0.26 0.50", "O 96 (In2Zn) 2.56 -0.20 0.07", "In 26 (5 O) 2.73 -0.05 0.10", "O 72 (In2Ga) 3.01 -0.07 0.05", "O 92 (In4) 3.18 0.23 0.16", "O 93 (In4) 3.46 0.58 0.24", "O 99 (In4) 3.50 -0.01 -0.04", "O 94 (In2Zn2) 3.54 -0.17 0.05", "Zn 61 (4 O) 3.55 0.58 -0.09", "O 75 (In2Ga) 3.73 0.20 0.15", "In 11 (5 O) 3.78 -0.17 0.04", "O 148 (In2Zn2) 3.85 0.41 0.39", "Ga 40 (4 O) 3.95 0.06 0.12"]}, "initial-state_shifts_in_r²SCAN_of_the_cell's_95_O": {"mean_change_from_the_perfect_film_of_the_11_within_4_Å_eV": 0.21, "greatest_eV": {"here": 0.97, "at_the_same_sites_in_the_perfect_film": 0.95}, "number_over_+0.8_eV": {"here": 3, "at_the_same_sites_in_the_perfect_film": 2}}, "rough_addition_to_the_shifts_beside_the_defect_if_it_were_alone,_with_no_background_or_free_carriers,_as_a_point_charge_in_the_film's_calculated_static_permittivity_eV": 0.37, "mean_seconds_for_one_hole_on_16_vCPUs,_with_the_last_two_starting_from_r²SCAN's_orbitals": {"the start in PBEsol": 222, "r²SCAN": 317, "LAK": 476, "HSE06": 2242}, "run_times": ["r²SCAN ground state, with core levels and field gradients, in VASP, 2 runs (167 to 168 atoms): 530 to 985 s each on 16 vCPUs (AMD EPYC, Intel Xeon).", "single points with a core hole in r²SCAN, then LAK, then HSE06, in VASP, 2 runs (167 atoms): 3,212 to 3,304 s each on 16 vCPUs (Intel Xeon).", "LAK ground state, with core levels and field gradients, in VASP (167 atoms): 812 s on 16 vCPUs (AMD EPYC).", "HSE06 ground state, with core levels and field gradients, in VASP (167 atoms): 4,390 s on 16 vCPUs (AMD EPYC)."]}